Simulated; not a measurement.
{"formula": "Nb2V5W2", "space_group": "P-1", "property": "electric field gradients and quadrupole couplings", "method": {"name": "r²SCAN", "program": "dft", "known_error": "In our tests on 74 crystals, none a known magnet or with a U, 83 quadrupole couplings lay typically 10% from the measured ones, but small ones can be far off, and in four salts with nearly degenerate d orbitals Fe's Mössbauer splittings were mostly 1.6 to 3 times too large."}, "notes": ["The gradients are for atoms at rest. Vzz is the tensor's principal value of largest size. A coupling is the size of eQVzz/h, for the isotope's tabulated quadrupole moment Q (Stone, IAEA, INDC(NDS)-0833, 2021). A site's number counts its element's sites in the structure's order.", "Spin–orbit coupling is left out, which can move the gradients at and beside W. In our tests it moved some heavy elements' by next to nothing, and Bi's in Bi₂Se₃ by over half.", "We haven't compared a gradient at W with measurement, so the known error doesn't cover it.", "The gradients are those of the magnetic state, whose order, uneven filling of the orbitals or slight distortion can give a site a gradient or an asymmetry that the structure's symmetry forbids. Where it makes a site's atoms differ, the largest is given. An NQR line leaves out the hyperfine field of that order, which would split it.", "The remaining notes are on the crystal's structure and ground state.", "r²SCAN can give a metal moments that are too large, or that the real one lacks, and can choose the wrong order."], "caution": "Some of these results are doubtful; see the notes after them.", "structure": {"cell": {"a": 2.714, "b": 6.765, "c": 7.545, "alpha": 80.1, "beta": 89.93, "gamma": 82.62}, "sites": [["Nb", "2i", 0.2231, 0.3305, 0.1139], ["V", "1a", 0, 0, 0], ["V", "2i", 0.1105, 0.662, 0.5468], ["V", "2i", 0.4445, 0.665, 0.2357], ["W", "2i", 0.3321, 0.0068, 0.6651]], "relaxed_in": "r²SCAN", "starting_structure": "a calculated one from the Alexandria database"}, "values": {"sites": {"Nb": {"Vzz_1e21_V_per_m2": 2.9, "asymmetry": 0.81, "Vzz_axis": "at 54° to its shortest bond (to V)", "isotope": "93Nb", "quadrupole_coupling_size_MHz": 22.5, "highest_NQR_line_MHz": 3.54}, "V1": {"Vzz_1e21_V_per_m2": 1.89, "asymmetry": 0.98, "isotope": "51V", "quadrupole_coupling_size_MHz": 2.38, "highest_NQR_line_MHz": 0.458}, "V2": {"Vzz_1e21_V_per_m2": -0.72, "asymmetry": 0.99, "isotope": "51V", "quadrupole_coupling_size_MHz": 0.9, "highest_NQR_line_MHz": 0.173}, "V3": {"Vzz_1e21_V_per_m2": -0.72, "asymmetry": 0.92, "isotope": "51V", "quadrupole_coupling_size_MHz": 0.906, "highest_NQR_line_MHz": 0.176}, "W": {"Vzz_1e21_V_per_m2": -7.6, "asymmetry": 0.5}}}, "ground_state": {"method": "r²SCAN", "program": "dft", "energy_above_hull_meV_per_atom": 99, "magnetic_order": "antiferromagnetic"}, "notes_on_the_results": {"notes": ["At Nb, a coarser mesh of k-points changes the gradient by 9%.", "By Löwdin's projections, Nb's d orbitals hold 4.55 electrons, and dxy + dx²−y² − (dxz + dyz)/2 − dz² is −0.04, with z along the axis of Vzz. These counts move charge from anions to cations, so they compare only between sites with like neighbours, and to about 0.03 electron. A positive imbalance makes Vzz more positive, but uneven p orbitals, which aren't counted, often outweigh it.", "At V1, V2, V3 and W, a coarser mesh of k-points may change the gradient by up to a quarter, or by 0.04 × 10²¹ V/m² where it is small.", "Where the asymmetry is near 1, Vzz's sign and axis say little."]}, "run_times": {"this_property": ["r²SCAN single point with electric field gradients, 2 runs (18 atoms, spin-polarised): 4.8 min (360 k-points) and 9.1 min (756 k-points) on 16 vCPUs (Intel Xeon).", "r²SCAN single point (18 atoms, 360 k-points, spin-polarised): 5.0 min on 16 vCPUs (Intel Xeon).", "Together these used 5.1 vCPU-hours."]}}